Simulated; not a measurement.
{"formula": "Cr2AsSe", "space_group": "P-6m2", "property": "optical response and colour of a metal", "method": {"name": "r²SCAN", "program": "dft", "known_error": "In our tests on 21 metals, its reflectance near 633 nm missed the measured one by 4 percentage points in the median, but by 19 to 28 in copper, TiN and AuAl₂, and in an earlier test by 38 in VN."}, "notes": ["The spectrum is that of independent particles, without local fields or spin–orbit coupling. The free electrons' damping isn't calculated, but taken as 0.1 eV. The transitions between bands are smeared by 0.1 eV, and their lifetimes, which would smooth peaks and dips, are left out.", "A reflectance is a flat surface's at normal incidence, and the colour is that of its mirror reflection in daylight. They and ε are means over polarisations. The film is free-standing and has that mean ε, and the sunlight is AM1.5G. The sphere is far smaller than the wavelength, and a value for a range is a mean over photon energy.", "These are the figures of the magnetic order that is given, and can change much with that order. The plasma energy and colour can be far off if the moments are false.", "The lowest plasmon is taken as the first energy at which ε₁ rises through zero with an ε₂ under 2, or under 5 if that zero is sharp. The strongest peak of energy loss can lie far higher. Over 8 eV ε₁ often grazes zero, so the plasmon can be many eV wide, and another zero could have counted. Its energy hasn't been tested against measurement.", "The remaining notes are on the crystal's structure and ground state.", "r²SCAN can give a metal moments that are too large, or that the real one lacks, and can choose the wrong order.", "r²SCAN's large moments on Cr made several metals' volumes over 5% too large in our tests.", "r²SCAN puts the magnetic metals Cr, Fe and Co too low in energy beside many of their compounds, so this crystal's energy above the hull may be too high."], "structure": {"cell": {"a": 3.693, "c": 6.106}, "sites": [["Cr", "2g", 0, 0, 0.2405], ["As", "1c", "1/3", "2/3", 0], ["Se", "1f", "2/3", "1/3", 0.5]], "relaxed_in": "r²SCAN", "starting_structure": "a calculated one from the Alexandria database"}, "values": {"unscreened_plasma_energy_of_free_electrons_eV": 2.62, "least_unscreened_plasma_energy_over_polarisations_eV": 2.36, "polarisation_of_plasmon_and_onset": "along c", "lowest_plasmon_eV": 19.39, "interband_onset_eV": null, "reflectance_percent": {"450 nm": 34, "550 nm": 35, "633 nm": 33, "650 nm": 34}, "permittivity_at_633_nm": {"ε1": 5.9, "ε2": 8.1}, "interband_ε2": {"0.5 eV": 35, "0.75 eV": 18, "1 eV": 13, "1.25 eV": 15, "1.5 eV": 11, "2 eV": 8.1, "3 eV": 8.3, "5 eV": 8.9}, "colour_CIELAB": {"L*": 65, "a*": -2, "b*": 0, "C*": 2}, "sunlight_absorbed_by_an_opaque_piece_percent": 59, "daylight_through_a_10_nm_film_percent": 41, "width_of_hyperbolic_range_eV": 0.0, "absorption_of_a_small_sphere_in_water_um2_per_um3": {"400 to 700 nm": 15, "700 to 1350 nm": 8.1}, "mean_interband_ε2_from_800_to_2500_nm": 17}, "ground_state": {"method": "r²SCAN", "program": "dft", "energy_above_hull_meV_per_atom": 11, "magnetic_order": "ferromagnetic"}, "notes_on_the_results": {"notes": ["The free electrons' plasma energy is 2.62 eV (2.4 across c and 3.1 along c). The plasmon is given for light polarised along c, where the crystal conducts best. That polarisation's ε₁ first rises through zero at 1.88 eV, but with an ε₂ of 5.9 that is too damped to count as a plasmon. The lowest zero that is sharp, or has little loss, is the plasmon at 19.39 eV.", "Up to 8 eV, the mean ε₂ of the transitions between bands has local peaks of 10 at 2.4 eV and 11 at 4.0 eV. For light polarised along c, the ε₂ of the transitions between bands is already over 1 at 0.3 eV, the lowest energy that is looked at, so no onset is given. A clear window, in which it stays under 1 just above the plasmon, is looked for only where the plasmon lies under 5 eV.", "At 633 nm, depending on the polarisation, it reflects 35% across c and 29% along c, a contrast of 7 points by the unrounded values.", "Between 0.5 and 5 eV, a small sphere of it in water absorbs with its most prominent peak at 1.81 eV, where its cross-section for each volume is 15 μm² per μm³ and ε is −1.2 + 6.4i for the polarisation that absorbs most. By 5 eV that cross-section has risen further, to 44. The sphere's plasmon needs ε₁ near −3.5 and a small ε₂.", "From 0.73 eV to 1.87 eV, ε₁ is negative for one polarisation and positive for another, and that is the widest of several such stretches. But to count as hyperbolic it has to be larger in size than ε₂ in both, and no such range is 0.05 eV wide. Within that stretch it comes nearest at 1.40 eV, where ε is 7.2 + 12i across c and −6.7 + 15i along c."]}, "run_times": {"this_property": ["r²SCAN single point with independent-particle optics (4 atoms, 3,888 k-points, 66 bands, k·p interpolation between the k-points, spin-polarised): 97 s on 4 vCPUs (AMD EPYC)."]}}